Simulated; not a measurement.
{"title": "Ir dissolved in W", "series": ["Guests in W, on the host's site", "Ir in elemental metals, on the host's site"], "method": "Plane-wave PAW DFT in our DFT code, in a neutral periodic cell of the ideal crystal, of fixed size, at 0 K, with no zero-point energy or spin–orbit coupling. The learned potential PET-OMat-S 1.0 proposed starting structures, and gives none of the values. r²SCAN relaxed them with quicker settings: a 2×2×2 k-mesh, a smearing of 0.2 eV, coarser grids, larger cores for a host's late metals, and plane waves that fade out around 390 eV. r²SCAN's energies are single points at those structures, on a 5×5×5 mesh (interpolated from a coarser one) with that cutoff at 570 eV and a search for lower electronic and magnetic states, and are extrapolated from a smearing of 0.1 eV to none. PBEsol, RPBE and optB86b-vdW gave single points on the coarse mesh, with spin only where r²SCAN has moments and with those structures stretched to each one's own lattice, and take r²SCAN's correction for the mesh.", "definitions": "A solution energy is that of putting one guest atom in the crystal, and is positive where that costs energy. The guest comes from face-centred cubic Ir. A removed host atom joins the host. A relaxation volume is by how much the defect would swell a free crystal, from the cell's pressure. The strain energy is roughly what that swelling would take off the solution energy, and hasn't been taken off. A route's highest saddle includes the making of any vacancy, and so is its activation energy in equilibrium, along its easiest direction. Routes and sites that aren't listed aren't compared, and may be lower.", "known_errors": "These solution energies haven't been checked against measurements. In metals, solutes' activation energies by vacancies were on average 6% off the measured ones, and their differences 74%. That misses our mark for the differences. In tests, a final mesh 1.6 times as dense moved 9 solution energies by 0.03 eV on average (0.9% of their size, and 0.06 eV at most). Cells of twice the size moved 15 solution energies by 0.05 eV on average (1.4% of their size, and 0.19 eV at most). VASP in our DFT code's place moved 9 solution energies by 0.01 eV on average (0.3% of their size, and 0.03 eV at most).", "host": {"name": "W", "structure": "body-centred cubic", "space_group": "Im-3m (229)", "r²SCAN lattice constants, Å": [3.169, 3.169, 3.169], "r²SCAN bulk modulus, GPa": 319, "supercell": "108 sites, at least 13.44 Å from their images"}, "sites": {"on the W site": {"solution energy, eV": {"r²SCAN": 0.81, "PBEsol": 0.8, "RPBE": 0.75, "optB86b-vdW": 0.76}, "agreement": "r²SCAN, PBEsol, RPBE and optB86b-vdW put it from 0.75 to 0.81 eV, a spread of 7% of r²SCAN's value.", "in r²SCAN": {"guest's nearest atoms' distances, Å": {"W": [2.77, 2.77, 2.77, 2.77, 2.77, 2.77, 2.77, 2.77, 3.13, 3.13, 3.13, 3.13, 3.13, 3.13]}, "guest's Bader charge, e": -1.32, "guest's Bader volume, Å³": 19.0, "guest's moment, μB": 0.0, "relaxation volume, Å³": -1.2, "those distances in the perfect crystal, Å": {"W": [2.74, 2.74, 2.74, 2.74, 2.74, 2.74, 2.74, 2.74, 3.17, 3.17, 3.17, 3.17, 3.17, 3.17]}, "guest's distance from the site, Å": 0.0, "largest move of a host atom, Å": 0.04, "strain energy of the fixed cell, eV": 0.0, "atoms around the guest (x y z from it, Å)": "W -1.60 -1.60 1.60; W -1.60 -1.60 -1.60; W 1.60 -1.60 1.60; W 1.60 -1.60 -1.60; W -1.60 1.60 1.60; W -1.60 1.60 -1.60; W 1.60 1.60 1.60; W 1.60 1.60 -1.60; W 0.00 -3.13 0.00; W 0.00 0.00 3.13; W 0.00 0.00 -3.13; W -3.13 0.00 0.00; W 3.13 0.00 0.00; W 0.00 3.13 0.00"}}}, "compared": {"each route's highest saddle over the guest on its lowest site, eV": {"by vacancies": {"r²SCAN": 4.67, "PBEsol": 4.36, "RPBE": 4.15, "optB86b-vdW": 4.22}}}, "run_times": ["r²SCAN relaxation of the perfect supercell, in our DFT code (108 atoms): 88 s on 16 vCPUs (AMD EPYC).", "r²SCAN single points at the full cutoff, on the fine mesh with a search for lower electronic states, and on the coarse mesh, in our DFT code, 2 runs (108 atoms): 48 to 66 s each on one H100.", "single points in PBEsol, RPBE, optB86b-vdW, in our DFT code, 2 runs (108 atoms): 12 to 15 s each on one H100.", "relaxations of a reference crystal or molecule in each functional, in our DFT code, 4 runs (1 atoms): 8 to 13 s each on 8 vCPUs (AMD EPYC).", "a search for single sites' forms with the learned potential PET-OMat-S 1.0, which only proposes structures (108 atoms): 65 s on 4 vCPUs (AMD EPYC).", "r²SCAN relaxations of one site, in our DFT code (108 atoms): 335 s on 8 vCPUs (AMD EPYC 9755)."]}